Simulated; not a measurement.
{"formula": "ZrSe3", "space_group": "P2_1/m", "property": "the band gap as a Kohn–Sham gap plus an explicit derivative discontinuity", "method": {"name": "the GLLB-SC potential, starting from the crystal as relaxed in r²SCAN+rVV10", "program": "GPAW 26.7.0", "run_in": "GLLB-SC", "in_general": "Kuisma and colleagues' potential (2010) models exact exchange, and jumps when an electron is added. It runs self-consistently on the ground state's structure, in any antiferromagnetic order, without spin–orbit coupling. Against measured gaps (Tran and Blaha's list, 2017), at measured cells, ours err by 0.35 eV without bias for 29 common s–p semiconductors. They average 0.8 eV too high for 19 wide-gap insulators, and 0.9 too low for four copper(I) compounds. GPAW gives the levels and the discontinuity, and our own scripts find the band edges. Any check in JDFTx uses pseudopotentials from an atomic solver of our own, since it can't read GPAW's files."}, "structure": {"cell": {"a": 5.438, "b": 3.762, "c": 9.494, "beta": 97.56}, "sites": [["Zr", "2e", 0.2144, 0.25, 0.3435], ["Se", "2e", 0.0446, 0.25, 0.8267], ["Se", "2e", 0.6141, 0.25, 0.8326], ["Se", "2e", 0.737, 0.25, 0.4456]], "relaxed_in": "r²SCAN+rVV10", "starting_structure": "a measured one from the Crystallography Open Database"}, "values": {"band_gap_in_GLLB-SC_in_eV": 0.98, "excess_of_the_least_direct_gap_over_the_band_gap_in_GLLB-SC_in_eV": 0.25}, "notes_on_the_results": {"notes": ["Band gap in GLLB-SC, by GPAW, on the structure that r²SCAN+rVV10 gave: 0.98 eV, indirect, from a point near k = (0.16, 0, −0.03) to the zone-boundary point k = (0.5, 0, 0). The least direct gap is 1.23 eV, at the zone-boundary point k = (0.5, 0, 0). Here k is in the reciprocal axes of the conventional cell.", "The Kohn–Sham levels lie 0.68 eV apart, and the derivative discontinuity raises the empty ones by 0.30 eV.", "Band gap in r²SCAN+rVV10 itself, by our DFT code in the ground state: 0.61 eV, indirect, from a point near k = (0.1, 0, −0.01) to the zone-boundary point k = (0.5, 0, 0)."]}, "run_times": {"this_calculation": ["GPAW, GLLB-SC ground state and band-edge search (8 atoms, 120 k-points): 2.3 min on 16 vCPUs (AMD EPYC)."]}}